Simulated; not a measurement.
{"formula": "Na3Mg2MoO6", "space_group": "C2/m", "property": "Bader charges", "method": {"name": "r²SCAN+U (U = 2.7 eV on Mo), with Bader's analysis of the density", "program": "our DFT code", "known_error": "In our tests on over 100 crystals, our DFT code's and VASP's mean charges of an element differed by 0.01 e in the median, and by about 0.3 e at most, in perchlorates, where our DFT code's match a calculation with all the electrons."}, "notes": ["Sites are numbered by element in the order of the structure's list, and are given only where an element's atoms differ by 0.05 e or more.", "A Bader charge is not an oxidation state: in a salt it's usually smaller, and in an alloy it also counts how the atoms share the space.", "Our own script averages the atoms' charges, and gives any maximum of the density on a bond between two like atoms of a non-metal or metalloid to those atoms.", "The remaining notes are on the crystal's structure and ground state.", "The gap in r²SCAN+U may be too narrow, but a U on Mo or W can also open a gap in a crystal that is really a metal.", "r²SCAN+U can choose the wrong magnetic order, or give one to a crystal that really has none.", "A U can give moments to a compound with one d electron that really has none, as it does the metal SrVO₃, and VO₂, whose ions really pair."], "values": {"mean_charges_e": {"Na": 0.86, "Mg": 1.75, "Mo": 2.62, "O": -1.45}, "charges_of_unlike_sites_e": {"O1": -1.4, "O2": -1.47}, "mean_basin_volumes_Å3": {"Na": 7.7, "Mg": 4.6, "Mo": 9.4, "O": 14.7}}, "structure": {"cell": {"a": 5.252, "b": 9.266, "c": 5.607, "beta": 108.03}, "sites": [["Na", "2a", 0, 0, 0], ["Na", "4g", 0, 0.3266, 0], ["Mg", "4h", 0, 0.1709, 0.5], ["Mo", "2d", 0, 0.5, 0.5], ["O", "4i", 0.2575, 0, 0.6977], ["O", "8j", 0.2291, 0.3397, 0.7053]], "relaxed_in": "r²SCAN+U (U = 2.7 eV on Mo)", "starting_structure": "a calculated one from the Alexandria database"}, "ground_state": {"method": "r²SCAN+U", "program": "our DFT code", "energy_above_hull_meV_per_atom": 12, "magnetic_order": "antiferromagnetic"}, "run_times": {"this_property": ["Our DFT code, r²SCAN+U single point with Bader charges (24 atoms, 144 k-points, spin-polarised): 25 s on 16 vCPUs (Intel Xeon)."]}}